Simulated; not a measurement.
{"material": "amorphous SiO₂/largely crystalline HfO₂ with an oxide layer of 50% Po and 50% Th", "family": "dipole layers between amorphous silica and largely crystalline hafnia", "design": {"dopant": "Th", "codopant": "Po", "share": 50}, "added_cations_1e14_per_cm2": {"Po": 3.63, "Th": 3.63}, "method": "Learned potentials made this structure. NEP89 quenched the two films, and PET-MAD relaxed them, and then, with every mass set to 25 u, melted the middle of the stack at 5000 K, held it at 3200 K for 4.5 ps, cooled it to 1400 K in 9 ps and then to 100 K, and relaxed it. r²SCAN at 500 eV (PAW, Γ point, dipole correction) then relaxed it for up to 12 steps, towards 0.12 eV/Å. Atoms tagged 0 stayed where the potentials put them, and those tagged 2 moved as one body. The undoped stacks' and crystalline oxides' values were calculated beforehand in the DFT code, with the same PAW files. A threshold shift is the vacuum step of a blank, which is the same stack with a layer of HfO₂, less this stack's.", "check_against_measurements": "This method missed its check: for six elements, differences between mean shifts were 0.32 V off, where 0.25 was allowed and predicting no change gives 0.44. That supports a large change's direction, and not its size. The other quantities are unchecked. No measured shift was compared for Po. No measured shift was compared for Th.", "limits": "There is no silicon channel, gate metal or fixed charge, and the layer was put at the interface by hand. The potentials have no explicit long-range electrostatics. PET-MAD's energies favour large dipoles more than r²SCAN's do, so it probably exaggerates differences between layers. The slab's free faces can set its gap. The melt's height is fixed by an assumed volume for each oxide, which the added thickness mostly repeats.", "note": "This is one small glass. Its step scatters from glass to glass by 0.6 to 1.2 V, depending on the layer, so only the mean of many is a prediction. A state's shares are as the DFT code divides it among the atoms, and another division would give other shares.", "zero_of_the_shifts": "The blank only adds HfO₂ to HfO₂, which should shift nothing, yet its vacuum step lies 0.26 ± 0.05 V from that of the stack with no layer, for an unknown cause. So the zero of these shifts is unsure by about that much, and those from the blank were mostly more negative than the measured ones.", "threshold_shift_of_all_cells_V": {"mean": -0.834, "standard_error": 0.07, "cells": 127, "mean_from_the_stack_with_no_layer": -0.569}, "r2SCAN": {"vacuum_step_hafnia_less_silica_eV": -0.504, "slab_gap_eV": 3.309, "highest_filled_state_shares": {"Si": 0.0, "O": 0.95, "Hf": 0.05, "Po": 0.0, "Th": 0.0}, "lowest_empty_state_shares": {"Si": 0.02, "O": 0.47, "Hf": 0.03, "Po": 0.45, "Th": 0.03}, "threshold_shift_V": -1.517, "largest_force_left_eV_per_angstrom": 0.214, "dopants": {"Po": {"effective_coordination_number": 3.64, "oxygen_bond_angstrom": 2.074, "share_of_its_oxygens_on_Si": 0.5, "share_of_its_oxygens_on_Hf": 0.21}, "Th": {"effective_coordination_number": 5.57, "oxygen_bond_angstrom": 2.354, "share_of_its_oxygens_on_Si": 0.52, "share_of_its_oxygens_on_Hf": 0.48}}, "Si_O_Si_bridges": 38, "oxygens_on_one_Si": 20, "O_O_bonds": 0}, "structure_from_the_learned_potentials": {"cell_angstrom": [10.5, 10.5, 30.0], "elements": "Si O O Si O O Si O O O O O O O O O O O Si Si O Si O O O O Si Si O O Si O O Si Si O Si O Si Si O O O O Si Si O O O O O O O Si Si O O O Si Si Si O O Si O O O Si O O O Si O Hf Hf O Hf O O O Hf O O Hf O O O O O O Hf Hf Hf O O O O Hf O Hf Hf O O Hf Hf O O Hf O Hf Hf O Hf O Hf O Hf O O O O O Hf O O Hf O O O Hf O O O O O O O O O O O Hf O Hf Po O O O Th O Th O O O O O O Po Po O Th O Po O O O Th O", "tags": "110110010111001001101111011001000100010100000111100100100011011010001010111222122112212221121211222211121221122221121111221122121121211221221112111111111111111111111111", "positions_angstrom": [[3.056, 8.314, 10.475], [3.444, 6.871, 9.821], [6.627, 9.704, 5.55], [9.949, 1.168, 11.15], [0.273, 10.12, 18.448], [6.718, 4.893, 7.744], [4.509, 2.993, 8.457], [5.878, 2.925, 9.31], [7.6, 8.615, 7.842], [7.331, 9.163, 12.741], [6.656, 6.145, 12.349], [5.987, 0.863, 12.303], [5.556, 5.339, 5.407], [1.045, 4.351, 6.068], [3.923, 9.598, 9.934], [8.348, 3.036, 8.407], [1.243, 9.675, 5.681], [7.495, 4.596, 10.38], [1.844, 1.8, 12.37], [0.204, 8.68, 6.457], [3.563, 8.117, 11.992], [7.13, 10.378, 11.701], [4.262, 10.286, 15.464], [2.441, 6.861, 15.96], [4.457, 6.346, 7.526], [6.961, 9.778, 10.19], [9.06, 4.675, 15.677], [7.862, 9.688, 6.627], [9.864, 2.401, 6.37], [1.176, 4.72, 10.722], [4.021, 10.445, 8.567], [7.293, 3.114, 5.959], [2.915, 6.08, 5.434], [1.015, 3.271, 10.06], [3.371, 5.82, 8.589], [4.822, 3.277, 6.878], [7.117, 3.914, 8.988], [10.399, 0.28, 9.877], [1.555, 5.878, 6.323], [7.712, 6.04, 11.125], [3.652, 4.265, 9.007], [3.831, 10.454, 5.446], [1.917, 5.953, 7.904], [3.85, 1.557, 8.656], [6.113, 4.17, 6.405], [5.04, 0.931, 16.35], [7.208, 7.101, 9.984], [8.096, 0.669, 14.816], [8.439, 0.91, 11.698], [1.891, 1.73, 6.299], [5.171, 9.845, 7.585], [2.08, 2.203, 10.775], [8.015, 0.734, 7.115], [0.844, 2.901, 6.804], [1.856, 7.279, 14.428], [9.223, 9.119, 5.949], [2.683, 10.059, 7.731], [0.941, 3.118, 8.417], [0.159, 9.204, 9.618], [7.746, 8.524, 9.47], [2.395, 0.167, 6.244], [7.688, 8.772, 15.956], [8.287, 6.04, 16.058], [8.362, 2.306, 6.936], [1.469, 8.638, 10.389], [4.749, 7.971, 5.527], [0.517, 7.113, 6.066], [4.431, 6.442, 5.912], [9.271, 8.513, 10.05], [0.293, 8.938, 8.065], [10.068, 2.73, 10.724], [5.069, 9.499, 5.986], [1.202, 1.875, 16.283], [3.87, 3.724, 19.365], [0.946, 3.68, 17.082], [3.728, 9.152, 22.774], [4.846, 7.404, 23.063], [6.211, 0.401, 24.535], [6.06, 8.35, 18.721], [3.727, 5.657, 22.774], [4.843, 0.402, 23.06], [0.235, 2.592, 18.679], [8.163, 1.987, 18.856], [7.509, 9.146, 24.163], [3.728, 2.155, 22.772], [10.397, 7.47, 20.816], [8.979, 5.65, 22.774], [6.255, 2.147, 22.576], [8.653, 0.396, 24.585], [0.294, 7.2, 14.107], [4.151, 7.417, 18.947], [2.26, 9.151, 24.167], [4.314, 0.481, 19.051], [3.404, 3.904, 24.586], [9.175, 6.073, 11.751], [7.538, 3.799, 20.564], [8.653, 3.895, 24.584], [4.843, 3.905, 23.06], [8.658, 7.398, 24.591], [7.506, 2.146, 24.161], [6.676, 8.808, 20.567], [3.363, 9.306, 18.456], [5.406, 2.316, 19.189], [2.258, 2.153, 24.162], [0.956, 5.734, 20.325], [0.962, 3.903, 24.536], [8.98, 9.146, 22.774], [1.035, 2.228, 20.457], [7.616, 7.181, 20.874], [10.097, 7.398, 23.066], [10.093, 3.898, 23.061], [1.009, 9.141, 22.583], [7.508, 5.647, 24.163], [4.969, 4.063, 21.041], [9.893, 9.279, 20.02], [3.41, 7.405, 24.593], [8.977, 3.926, 19.022], [0.107, 5.169, 18.582], [8.679, 8.551, 18.403], [5.394, 0.23, 20.775], [6.256, 9.144, 22.579], [6.216, 7.398, 24.537], [7.43, 7.244, 17.447], [2.206, 4.027, 20.429], [6.212, 3.901, 24.535], [2.258, 5.653, 24.166], [10.203, 9.942, 15.908], [1.005, 2.146, 22.578], [10.188, 3.884, 20.886], [6.899, 1.854, 20.428], [6.256, 5.648, 22.578], [5.718, 2.093, 15.481], [1.006, 5.647, 22.581], [2.431, 6.045, 13.483], [10.468, 0.507, 20.956], [3.404, 0.404, 24.585], [8.978, 2.146, 22.771], [8.006, 10.321, 20.25], [0.966, 7.398, 24.542], [0.962, 0.403, 24.536], [2.843, 4.207, 17.542], [6.436, 5.532, 20.457], [4.953, 7.441, 20.854], [10.094, 0.397, 23.061], [4.115, 5.659, 15.874], [7.675, 5.599, 18.689], [3.049, 0.892, 13.005], [2.856, 1.615, 19.768], [0.309, 5.02, 12.849], [6.056, 0.313, 17.47], [6.886, 2.528, 13.706], [4.838, 6.827, 14.251], [5.222, 4.054, 13.481], [0.207, 4.745, 15.444], [1.529, 3.142, 13.182], [4.919, 5.449, 18.997], [8.534, 4.036, 14.247], [4.647, 5.773, 12.504], [8.842, 9.264, 14.332], [2.42, 6.733, 19.533], [1.769, 10.382, 16.679], [2.361, 8.876, 14.354], [4.095, 9.685, 13.448], [9.05, 3.613, 16.924], [5.156, 6.978, 16.965], [0.481, 0.848, 12.369], [8.504, 0.218, 17.334], [3.742, 1.354, 17.256]]}, "structure_after_r2SCAN": {"cell_angstrom": [10.5, 10.5, 30.0], "elements": "Si O O Si O O Si O O O O O O O O O O O Si Si O Si O O O O Si Si O O Si O O Si Si O Si O Si Si O O O O Si Si O O O O O O O Si Si O O O Si Si Si O O Si O O O Si O O O Si O Hf Hf O Hf O O O Hf O O Hf O O O O O O Hf Hf Hf O O O O Hf O Hf Hf O O Hf Hf O O Hf O Hf Hf O Hf O Hf O Hf O O O O O Hf O O Hf O O O Hf O O O O O O O O O O O Hf O Hf Po O O O Th O Th O O O O O O Po Po O Th O Po O O O Th O", "tags": "110110010111001001101111011001000100010100000111100100100011011010001010111222122112212221121211222211121221122221121111221122121121211221221112111111111111111111111111", "positions_angstrom": [[3.04, 8.308, 10.47], [3.434, 6.869, 9.814], [6.627, 9.704, 5.55], [9.905, 1.187, 11.131], [0.372, 10.133, 18.367], [6.718, 4.893, 7.744], [4.509, 2.993, 8.457], [5.88, 2.919, 9.302], [7.6, 8.615, 7.842], [7.358, 9.156, 12.702], [6.561, 6.202, 12.282], [5.924, 0.801, 12.273], [5.556, 5.339, 5.407], [1.045, 4.351, 6.068], [3.905, 9.598, 9.93], [8.348, 3.036, 8.407], [1.243, 9.675, 5.681], [7.464, 4.6, 10.381], [1.793, 1.839, 12.369], [0.204, 8.68, 6.457], [3.535, 8.123, 11.976], [7.108, 10.359, 11.674], [4.491, 10.31, 15.294], [2.39, 6.861, 15.884], [4.457, 6.346, 7.526], [6.945, 9.786, 10.154], [9.069, 4.677, 15.588], [7.862, 9.688, 6.627], [9.864, 2.401, 6.37], [1.146, 4.741, 10.685], [4.021, 10.445, 8.567], [7.293, 3.114, 5.959], [2.915, 6.08, 5.434], [0.982, 3.286, 10.052], [3.371, 5.82, 8.589], [4.822, 3.277, 6.878], [7.117, 3.914, 8.988], [10.371, 0.267, 9.887], [1.555, 5.878, 6.323], [7.654, 6.062, 11.107], [3.652, 4.265, 9.007], [3.831, 10.454, 5.446], [1.917, 5.953, 7.904], [3.85, 1.557, 8.656], [6.113, 4.17, 6.405], [5.119, 0.966, 16.258], [7.166, 7.101, 9.94], [8.059, 0.717, 14.72], [8.383, 0.943, 11.66], [1.891, 1.73, 6.299], [5.171, 9.845, 7.585], [2.034, 2.214, 10.768], [8.015, 0.734, 7.115], [0.844, 2.901, 6.804], [1.843, 7.344, 14.371], [9.223, 9.119, 5.949], [2.683, 10.059, 7.731], [0.941, 3.118, 8.417], [0.138, 9.192, 9.618], [7.728, 8.522, 9.462], [2.395, 0.167, 6.244], [7.707, 8.787, 15.878], [8.281, 6.032, 15.942], [8.362, 2.306, 6.936], [1.448, 8.625, 10.381], [4.749, 7.971, 5.527], [0.517, 7.113, 6.066], [4.431, 6.442, 5.912], [9.251, 8.499, 10.046], [0.293, 8.938, 8.065], [10.024, 2.736, 10.675], [5.069, 9.499, 5.986], [1.278, 1.918, 16.181], [3.932, 3.816, 19.269], [0.967, 3.696, 16.979], [3.822, 9.18, 22.668], [4.939, 7.432, 22.956], [6.304, 0.429, 24.429], [6.172, 8.324, 18.594], [3.82, 5.686, 22.668], [4.937, 0.431, 22.954], [0.269, 2.602, 18.572], [8.162, 2.056, 18.79], [7.602, 9.174, 24.057], [3.822, 2.183, 22.666], [10.509, 7.47, 20.714], [9.072, 5.678, 22.668], [6.348, 2.175, 22.47], [8.747, 0.425, 24.479], [0.278, 7.33, 14.043], [4.22, 7.453, 18.841], [2.354, 9.179, 24.061], [4.34, 0.519, 18.961], [3.498, 3.933, 24.48], [9.113, 6.117, 11.724], [7.628, 3.872, 20.494], [8.746, 3.923, 24.478], [4.936, 3.934, 22.954], [8.751, 7.427, 24.485], [7.599, 2.174, 24.055], [6.743, 8.86, 20.459], [3.431, 9.326, 18.375], [5.403, 2.369, 19.008], [2.351, 2.181, 24.056], [1.038, 5.737, 20.227], [1.055, 3.931, 24.43], [9.073, 9.174, 22.668], [1.084, 2.239, 20.353], [7.713, 7.26, 20.779], [10.191, 7.426, 22.96], [10.187, 3.926, 22.955], [1.102, 9.17, 22.477], [7.602, 5.676, 24.057], [5.1, 4.022, 20.924], [9.986, 9.273, 19.931], [3.503, 7.433, 24.487], [9.043, 3.961, 18.948], [0.182, 5.181, 18.482], [8.826, 8.526, 18.274], [5.471, 0.289, 20.655], [6.35, 9.173, 22.473], [6.31, 7.427, 24.43], [7.542, 7.277, 17.373], [2.28, 4.025, 20.344], [6.305, 3.93, 24.428], [2.351, 5.682, 24.06], [10.204, 10.033, 15.824], [1.098, 2.175, 22.472], [10.264, 3.913, 20.777], [6.855, 2.002, 20.323], [6.349, 5.676, 22.472], [5.751, 2.213, 15.474], [1.099, 5.675, 22.474], [2.371, 6.099, 13.409], [10.522, 0.522, 20.847], [3.497, 0.432, 24.479], [9.071, 2.174, 22.664], [8.098, 10.309, 20.004], [1.06, 7.426, 24.436], [1.056, 0.431, 24.43], [2.889, 4.25, 17.419], [6.535, 5.601, 20.365], [5.04, 7.489, 20.744], [10.187, 0.425, 22.955], [4.035, 5.654, 15.817], [7.782, 5.644, 18.625], [2.991, 0.908, 12.97], [2.867, 1.608, 19.644], [0.296, 5.117, 12.822], [6.126, 0.353, 17.389], [6.891, 2.502, 13.644], [4.81, 6.755, 14.186], [5.206, 3.993, 13.311], [0.21, 4.79, 15.355], [1.488, 3.191, 13.154], [5.028, 5.484, 18.921], [8.544, 4.02, 14.167], [4.604, 5.721, 12.468], [8.857, 9.334, 14.311], [2.52, 6.669, 19.381], [1.801, 10.401, 16.6], [2.422, 8.916, 14.338], [4.104, 9.753, 13.34], [9.087, 3.624, 16.836], [5.041, 6.977, 16.878], [0.414, 0.897, 12.374], [8.512, 0.248, 17.349], [3.772, 1.303, 17.125]]}, "run_times": ["melt and quench of 2 cells with the learned potential PET-MAD, 64 runs (168 atoms): 4,283 to 6,099 s each on 4 vCPUs (AMD EPYC).", "r²SCAN relaxation, 128 runs (168 atoms): 510 to 3,477 s each on 16 vCPUs (AMD EPYC, Intel Xeon).", "HSE06 single point, 4 runs (168 atoms): 760 to 1,526 s each on 16 vCPUs (AMD EPYC, Intel Xeon)."]}